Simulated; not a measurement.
{"formula": "C7H7ClCuN", "space_group": "P2_1/c", "property": "band gap", "method": {"name": "HSE06, without phonons or spin–orbit coupling, but for the values that name the coupling", "program": "dft", "known_error": "In our tests on 80 compounds of Cu or Ag, HSE06 missed the measured gap by 0.35 eV on average, and was usually too narrow."}, "notes": ["Coordinates of k are in the reciprocal axes of the conventional cell.", "The remaining notes are on the crystal's structure and ground state.", "r²SCAN binds monovalent Cu in halides too weakly against divalent Cu and the metal, by 0.3 to 0.5 eV for each Cu atom in our tests against measurement. So it makes the real CuCl, CuBr and CuI unstable, and halides with less Cu too stable."], "values": {"band_gap_eV": 3.36, "gap_type": "indirect", "valence_top_at": "Γ", "conduction_bottom_at": "zone-boundary point k = (0.5, 0.5, −0.5)", "least_direct_gap_eV": 3.41, "least_direct_gap_at": "Γ", "band_gap_with_spin_orbit_eV": 3.36}, "structure": {"cell": {"a": 7.858, "b": 9.354, "c": 10.476, "beta": 109.89}, "sites": [["N", "4e", 0.1641, 0.0112, 0.2879], ["H", "4e", 0.036, 0.5717, 0.1352], ["H", "4e", 0.1118, 0.7073, 0.5231], ["H", "4e", 0.198, 0.2195, 0.5852], ["H", "4e", 0.2793, 0.0594, 0.8005], ["H", "4e", 0.341, 0.5646, 0.6971], ["H", "4e", 0.4861, 0.1308, -0.0092], ["H", "4e", 0.5238, 0.2448, 0.1406], ["Cu", "4e", 0.3531, 0.1219, 0.4248], ["C", "4e", 0.0079, 0.5098, 0.2131], ["C", "4e", 0.0721, 0.6463, 0.5963], ["C", "4e", 0.1076, 0.1455, 0.9073], ["C", "4e", 0.1449, 0.0649, 0.8072], ["C", "4e", 0.2014, 0.5674, 0.6934], ["C", "4e", 0.2457, 0.2247, 0.0127], ["C", "4e", 0.4315, 0.2085, 0.0436], ["Cl", "4e", 0.3921, 0.5748, 0.1177]], "relaxed_in": "r²SCAN+rVV10", "starting_structure": "a measured one from the Crystallography Open Database"}, "ground_state": {"method": "r²SCAN+rVV10", "program": "dft", "energy_above_hull_meV_per_atom": 216, "band_gap_eV": 2.27, "magnetic_order": "none"}, "notes_on_the_results": {"notes": ["Spin–orbit coupling doesn't change the gap in r²SCAN on this structure, and so is taken not to change HSE06's."]}, "run_times": {"this_property": ["HSE06 single point with band energies (68 atoms, 20 k-points, bands at 8 k-points): 63 s on 32 vCPUs (AMD EPYC).", "r²SCAN single point, 2 runs (68 atoms): 12 s (16 k-points) and 20 s (48 k-points) on 16 vCPUs (AMD EPYC).", "r²SCAN single point with band energies, 2 runs (68 atoms, 16 k-points): 21 s (bands at 25 k-points) and 30 s (bands at 63 k-points) on 16 vCPUs (AMD EPYC).", "r²SCAN+SOC single point with band energies (68 atoms, 16 k-points, with a search for the band edges over many further k-points): 32 s on 16 vCPUs (AMD EPYC).", "Together these used 64 vCPU-minutes.", "Of these, the runs added for a study of the band edges with spin–orbit coupling (methods run: r²SCAN, r²SCAN+SOC) used 31 vCPU-minutes.", "A calculation may also rest on runs that weren't added for it."]}}